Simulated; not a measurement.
{"formula": "PrMnSi", "space_group": "P4/nmm", "property": "magnetic moments under pressure", "method": {"name": "r²SCAN, from cells of slightly less and more volume with the shape and atoms relaxed, at 0 K", "program": "our DFT code", "known_error": "In our tests of r²SCAN on three strongly magnetic metals, the net moment's fall with pressure was within 12% of the measured one in two of them, but three times too small in YFe₂, and in 29 crystals whose d ln m/d ln V was 1 or more, another meta-GGA found no magnetic order in half, and typically differed by a factor of two in the rest; none of those tests used our PAW files with 4f in the core."}, "notes": ["r²SCAN can give V, Cr or Mn moments that are too large, or that the real metal lacks, and may then make it far too soft. In one test, on ten metals in which a third or more of the atoms were of those elements and had at least 1 μB, three bulk moduli were 24 to 43% below the measured ones, and the rest within 18%.", "The remaining notes are on the crystal's structure and ground state.", "Pr is calculated as trivalent, with its 4f electrons held in the core, so their moment and levels are left out. Its PAW file is pslibrary's, regenerated with an added f projector that was set by agreement with VASP.", "r²SCAN can give a metal moments that are too large, or that the real one lacks, and can choose the wrong order.", "r²SCAN's large moments on Mn made several metals' volumes over 5% too large in our tests."], "values": {"log_moment_slope_with_log_volume": 0.55, "hydrostatic_bulk_modulus_GPa": 72.2}, "structure": {"origin_choice": 2, "cell": {"a": 4.167, "c": 7.403}, "sites": [["Pr", "2c", 0.25, 0.25, 0.3392], ["Mn", "2a", 0.75, 0.25, 0], ["Si", "2c", 0.25, 0.25, 0.7965]], "relaxed_in": "r²SCAN", "starting_structure": "a calculated one from the Materials Project"}, "ground_state": {"method": "r²SCAN", "program": "our DFT code", "energy_above_hull_meV_per_atom": 0, "magnetic_order_without_4f_moments": "ferrimagnetic"}, "notes_on_the_results": {"notes": ["With 2% less and more volume (steps of 0.02 in ln V), and the shape and atoms relaxed, in the same magnetic order, the pressure changes by +1.50 and −1.38 GPa, which is a bulk modulus of 72.2 GPa. Each 1% of volume changes a by 0.29% and c by 0.43%.", "The integral of the spin density's size, which is 1.59 μB per atom, changes by −1.13% when squeezed and by +1.06% when stretched, so d ln m/d ln V is 0.55. The net moment changes by −0.008 and +0.008 μB per formula unit."]}, "run_times": {"this_property": ["Our DFT code, r²SCAN relaxation in a fixed cell, 5 runs (12 atoms, 392 k-points, spin-polarised): from 19 s (2 steps) to 85 s (3 steps) on 16 vCPUs (AMD EPYC), summing to 3.5 min."]}}